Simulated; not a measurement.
{"formula": "GeTe", "space_group": "R3m", "property": "point defect", "of": {"defect": "Ge vacancy"}, "method": {"name": "HSE06 supercell at one k-point, with the atoms relaxed from where r²SCAN+rVV10 left them after a search in PBEsol, and corrected for its size, with r²SCAN+rVV10's changes of energy in a larger supercell of 100 atoms", "program": "VASP 6.6.1, with our DFT code for the band gap and the permittivities, and pydefect 0.10.1 for the correction", "known_error": "This sort of defect wasn't checked systematically, but donors' levels deeper than 0.1 eV were 0.3 eV from measured ones on average, and anion vacancies' 0.5 eV; those tests had no larger supercell and no relaxation in the hybrid."}, "notes": ["Charges from +2 to −2 were calculated, in a supercell of 50 atoms whose images lie 10.8 Å apart. There, at one mean-value k-point, away from Γ, VASP relaxed 14 defect structures with PBEsol, and then, with r²SCAN+rVV10, the best at each charge that the defect held. A relaxation stops, often at its first step in the second functional, once it is predicted to gain under 4 meV more in the first or 8 meV in the second, and that gain is counted. One that runs out of steps may have up to 50 meV left. The size correction (after Kumagai and Oba) uses a static permittivity of 39 to 104 by axis.", "At a charge of 0 or above, the vacancy's holes can bond the anions around it in many ways. So further starting structures brought those anions together, or moved one towards the empty site. The most promising new structures, if any, were also relaxed in r²SCAN+rVV10, and count where it finds them clearly lower. A still lower one isn't ruled out.", "A shallow level's depth isn't the hybrid's own, since the model takes its mass and permittivity from the study in r²SCAN.", "The remaining notes are on the crystal's structure and ground state.", "A real form can lie above another if it is made at high pressure or temperature. DFT can also misrank two forms, as r²SCAN puts rutile above anatase, and hcp Co above bcc.", "Without spin–orbit coupling, a narrow gap in r²SCAN+rVV10 of a compound of Sb, Te, Hg or Tl can be too wide as well as too narrow."], "caution": "Some of these results are doubtful; see the notes after them.", "values": {"host_band_gap_eV": 0.73, "stable_charges": [0, -1, -2], "transition_levels": [{"charges": "0/-1", "above_valence_band_eV": 0.0, "below_conduction_band_eV": 0.73, "kind": "shallow acceptor"}, {"charges": "-1/-2", "above_valence_band_eV": 0.0, "below_conduction_band_eV": 0.73, "kind": "shallow acceptor"}]}, "structure": {"cell": {"a": 4.172, "c": 10.81}, "sites": [["Ge", "3a", 0, 0, 0], ["Te", "3a", 0, 0, 0.4677]], "relaxed_in": "r²SCAN+rVV10", "starting_structure": "a calculated one from the Materials Project"}, "ground_state": {"method": "r²SCAN+rVV10", "program": "our DFT code", "energy_above_hull_meV_per_atom": 24, "magnetic_order": "none"}, "notes_on_the_results": {"notes": ["VASP then relaxed the perfect cell and four of the defect's structures in HSE06, on the same lattice but without dispersion forces. The perfect cell's atoms moved by up to 0.01 Å, which gained 0.02 eV, and the defect's structures were given the same moves beforehand. The valence-band top is the perfect cell's highest level, moved by r²SCAN's step from its k-point to the true top, and the gap of 0.7 eV is HSE06's by our DFT code. These values leave out spin–orbit coupling, which narrows the ground state's gap by 0.08 eV.", "With r²SCAN+rVV10, VASP also relaxed the states that are stable or nearly so in a larger supercell, of 100 atoms whose images lie 14.0 Å apart, and corrected them likewise. That changed their energies by −0.09 eV at −2. HSE06 wasn't run in that cell, and its energies at those charges are given the same changes.", "As the Fermi level rises through the gap, the defect's charge goes from 0 to −1, then −2. (0/−1) is shallow: no deeper state of its hole was found, and a hydrogen-like model with a calculated band mass of 0.18 free-electron masses binds it by under 0.01 eV. (−1/−2) is shallow: no deeper state of its hole was found, and a hydrogen-like model with a calculated band mass of 0.18 free-electron masses binds it by under 0.01 eV. No positive state was found to be stable in the gap (though the crossing (+2/−2) lies only 0.36 eV inside the valence band).", "Counting from the valence-band top, the study from r²SCAN+rVV10's energies, in the same gap, has (0/−1) shallow, under 0.01 eV from the valence-band top by a hydrogen-like model; (−1/−2) shallow, under 0.01 eV from the valence-band top by a hydrogen-like model.", "At a charge of −2, its 6 nearest Te (at first 2.80 to 3.24 Å away) move about 0.05 Å outwards.", "In HSE06 some of the charge is in a band at a charge of −1, so that state is left out.", "The defect's own relaxation in HSE06 gained 0.05 eV at +2, 0.06 eV at +1 and 0.02 eV at −2.", "These further numbers aren't settled. A state at a charge of −1 isn't counted, since some of the charge is in a band. If it is counted, then by HSE06's own states, at +2, +1, −1 and −2, (−1/−2) lies 0.27 eV inside the valence band. The energy of so spread a hole depends on the cell. At its one k-point, the perfect crystal's highest filled level lies 0.41 eV below the valence-band top, and the hole gains up to 0.10 eV by exchange with itself.", "The remaining notes are on the crystal's structure and ground state.", "The crystal lies 24 meV per atom above another structure of this formula, one from Alexandria in space group R-3m, whose strongest bonds, judged by their lengths, form layers."]}, "run_times": {"this_property": ["Our DFT code, r²SCAN single point, 2 runs (2 atoms): 4 s (9×9×9 k-mesh) and 7 s (196 k-points) on 4 vCPUs (Intel Xeon).", "Our DFT code, r²SCAN single point with band energies, 4 runs (2 atoms): from 4 s (432 k-points, bands at 45 k-points) to 12 s (432 k-points, bands at 249 k-points) on 4 vCPUs, summing to 24 s.", "Our DFT code, HSE06 single point with band energies (2 atoms, 7×7×7 k-mesh, bands at 8 k-points): 24 s on 16 vCPUs (AMD EPYC).", "Our DFT code, r²SCAN DFPT Γ-point phonons, permittivity and Born charges with their ground state (2 atoms, 9×9×9 k-mesh, 18×18×18 k-mesh for the density and further k-points of its own for the field's response): 2.0 min on 4 vCPUs (AMD EPYC).", "pydefect, finite-size charge corrections, 15 runs: 2 s each on 4 vCPUs, summing to 30 s.", "Its runs, timed or not, include those on the perfect crystal, and the semilocal search for the defect's structures."]}}